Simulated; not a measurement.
{"formula": "Y5Sc4Al4", "space_group": "C2/m", "property": "electric field gradients and quadrupole couplings", "method": {"name": "r²SCAN", "program": "dft", "known_error": "In our tests on 74 crystals, none a known magnet or with a U, 83 quadrupole couplings lay typically 10% from the measured ones, but small ones can be far off, and in four salts with nearly degenerate d orbitals Fe's Mössbauer splittings were mostly 1.6 to 3 times too large."}, "notes": ["The gradients are for atoms at rest. Vzz is the tensor's principal value of largest size. A coupling is the size of eQVzz/h, for the isotope's tabulated quadrupole moment Q (Stone, IAEA, INDC(NDS)-0833, 2021). A site's number counts its element's sites in the structure's order.", "The gradients are those of the magnetic state, whose order, uneven filling of the orbitals or slight distortion can give a site a gradient or an asymmetry that the structure's symmetry forbids. Where it makes a site's atoms differ, the largest is given. An NQR line leaves out the hyperfine field of that order, which would split it."], "caution": "Some of these results are doubtful; see the notes after them.", "values": {"sites": {"Y1": {"Vzz_1e21_V_per_m2": -3.54, "asymmetry": 0.12}, "Y2": {"Vzz_1e21_V_per_m2": -3.91, "asymmetry": 0.52}, "Y3": {"Vzz_1e21_V_per_m2": -2.16, "asymmetry": 0.24}, "Sc1": {"Vzz_1e21_V_per_m2": -2.92, "asymmetry": 0.83, "isotope": "45Sc", "quadrupole_coupling_size_MHz": 15.5, "highest_NQR_line_MHz": 3.08}, "Sc2": {"Vzz_1e21_V_per_m2": 0.52, "asymmetry": 0.87, "isotope": "45Sc", "quadrupole_coupling_size_MHz": 2.77, "highest_NQR_line_MHz": 0.545}, "Al1": {"Vzz_1e21_V_per_m2": -1.15, "asymmetry": 0.93, "Vzz_axis": "along b", "isotope": "27Al", "quadrupole_coupling_size_MHz": 4.06, "highest_NQR_line_MHz": 1.09}, "Al2": {"Vzz_1e21_V_per_m2": 1.51, "asymmetry": 0.33, "Vzz_axis": "at 60° to its shortest bond (to Sc)", "isotope": "27Al", "quadrupole_coupling_size_MHz": 5.37, "highest_NQR_line_MHz": 1.58}}}, "structure": {"cell": {"a": 16.178, "b": 4.802, "c": 10.873, "beta": 128.58}, "sites": [["Y", "2a", 0, 0, 0], ["Y", "4i", 0.3085, 0, 0.9305], ["Y", "4i", 0.3979, 0, 0.6967], ["Sc", "4i", 0.1214, 0, 0.5278], ["Sc", "4i", 0.4012, 0, 0.3133], ["Al", "4i", 0.0756, 0, 0.8019], ["Al", "4i", 0.2287, 0, 0.3259]], "relaxed_in": "r²SCAN", "starting_structure": "a calculated one from the Alexandria database"}, "ground_state": {"method": "r²SCAN", "program": "dft", "energy_above_hull_meV_per_atom": 36, "magnetic_order": "antiferromagnetic"}, "notes_on_the_results": {"notes": ["By Löwdin's projections, Al1's p orbital along the axis of Vzz holds 0.99 electrons, and the two across it 0.94 each on average; Al2's p orbital along the axis of Vzz holds 0.88 electrons, and the two across it 0.95 each on average. These counts move charge from anions to cations, so they compare only between sites with like neighbours, and to about 0.03 electron. In our tests an imbalance of under 0.2 electron followed the gradient poorly.", "At Y1, Y2, Y3, Sc1 and Sc2, a coarser mesh of k-points may change the gradient by up to a quarter, or by 0.04 × 10²¹ V/m² where it is small.", "Where the asymmetry is near 1, Vzz's sign and axis say little.", "The remaining notes are on the crystal's structure and ground state.", "The crystal's relaxation began in space group I4/m with 13 atoms in the primitive cell, and didn't keep that symmetry.", "DFT often gives a metal weak moments that the real one lacks, so this one's may not be real.", "Against the structure on which the magnetic orders were first compared, the lowest one's relaxation strains the crystal by up to 10.1% and shifts atoms by up to 0.32 Å."]}, "run_times": {"this_property": ["r²SCAN single point with electric field gradients, 2 runs (26 atoms, spin-polarised): 70 s (80 k-points) and 97 s (180 k-points) on 16 vCPUs (AMD EPYC).", "r²SCAN single point (26 atoms, 192 k-points, spin-polarised): 2.8 min on 16 vCPUs (AMD EPYC).", "Together these used 90 vCPU-minutes."]}}